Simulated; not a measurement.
{"subject": "A step of wet etching: the Si–N bond of Si(OH)₂–NH in the ring Si(OH)₂NH(SiH₂NH)₃, attacked in water by HF₂⁻, with 3 further water molecules", "context": "The cluster is a free molecule that stands for one site of silicon nitride, with no lattice to hold it. The etchant is met in buffered and dilute HF. Clusters and etchants are crossed systematically, so this needn't be a workable etch, and one step's rate isn't a film's etch rate.", "cluster_smiles": "O[Si:1]1(O)N[SiH2]N[SiH2]N[SiH2][NH:2]1", "etchant_smiles": "[F-:3].F", "numbered_atoms": "1 is the centre, 2 leaves it, and 3 or an atom like it attacks. Protons on N, O, S and halogens are free to move, so the names are of the starting forms.", "total_charge": -1, "method": {"search": "A learned potential (OrbMol-v2), with a correction for the solvent that we fitted to DFT, searched at random for the complexes, intermediates and saddles, with protons passing directly or by way of the other molecules. It kept only paths on which the named etchant breaks the named bond, though a water may bind the centre too, and which leave the cluster's other bonds whole. So an attack by another of the molecules, on another bond or on a capping group may be faster. Most of that search ran on a quicker network that we taught to copy the potential, which then refined the lowest. All structures are closed shells, so no path by way of radicals, or of the solid's own electrons and holes, was searched.", "structures_and_vibrations": "B3LYP-D4 in PySCF, in a C-PCM continuum of water with SMD's radii (but at least 2 Å for metals), then converged the lowest candidates, followed each saddle downhill to both its ends by relaxations in short steps, and gave the vibrations, by differences of its forces. Its basis is def2-SVP on H to F, and def2-TZVP on heavier atoms without the main groups' f functions, with diffuse functions on N, chalcogens and halogens. Every structure, vibration and energy here is from DFT or beyond. ", "energies": "Final energies are single points by PySCF, in the def2-TZVPD basis with density fitting, in SMD's continuum of water at 25 °C, with SMD18's radii for Br and I and at least 2 Å for each metal. Elements past Kr have def2's scalar-relativistic core potentials, and there is no other relativity, no spin–orbit coupling and no counterpoise correction. The second continuum is C-PCM, with 1.2 times the van der Waals radii (1.32 Å for H, and at least 2.4 Å for metals) and no surface tensions. The values in a vacuum are on the same structures. There most ions with two or more negative charges don't bind their last electrons, which only the basis holds in. CCSD(T) is a composite estimate of its basis limit in a vacuum, with ωB97M-V's solvation energy added: Hartree–Fock in quadruple zeta, MP2's correlation extrapolated from triple and quadruple zeta (both by PySCF), and Psi4's DLPNO-CCSD(T) less its local MP2 in triple zeta, with its normal cut-offs, but for a tight one on pairs and looser ones on triples. The bases are jun-cc-pV(n+d)Z for H, B to F and Al to Cl, cc-pwCVnZ for the d block, and aug-cc-pwCVnZ less its highest diffuse shell for the heavier p block, with core potentials from Cu on. The d block's outer cores and the heavier p block's d shells are correlated, and other cores are frozen. On 14 small reactions of ours, the local approximation was 0.014 eV (0.6% of their mean size) from canonical CCSD(T) on average, and at most 0.04 eV (3%), and bound every complex a little too weakly.", "charges_and_bond_orders": "Charges, Wiberg's bond orders (both in intrinsic atomic orbitals) and frontier levels are ωB97M-V's in SMD. Atoms are numbered by their lines in that point's own structure, and angles are in degrees.", "free_energies": "A free energy adds to each method's energy the zero-point and thermal terms of a rigid rotor and harmonic oscillator, with Grimme's free-rotor entropy for soft modes, at 1 mol/L. Each state is the lowest arrangement that was found for it, with no symmetry number or entropy of conformers, so values are for one bond. Changes of conformer and of hydrogen bonds, the moves of protons away from an intermediate's centre or within the reactants' and products' complexes, and a metal's uptake of water are all taken to be fast.", "barriers_and_rates": "The barrier is the largest rise in free energy along the path, from the separate reactants, their complex, or any intermediate that is reached before that rise's top. B3LYP-D4, with estimated thermal terms, judges which minima off the path are so reached. But where such a minimum seemed deep enough to raise the barrier, and its way in lay within about 30 kJ/mol of that top, ωB97M-V at 25 °C settles it for all methods. Every method's barrier is along the path that is lowest by ωB97M-V, which needn't be its own lowest. Rates are Eyring's, with no tunnelling or recrossing. The continuum is that of pure water at 25 °C at every temperature, which is a rough stand-in for a hot or concentrated bath, and its own entropy is counted in the energy. Bringing molecules together costs a gas's entropy here, so a barrier from the separate reactants probably grows too fast with temperature, by roughly 15 kJ/mol in 100 K, and these rates give no reliable activation energy."}, "known_errors": "These calculations missed their check against measurements, in every method. On 31 measured rates of molecules in water, ωB97M-V's barriers are 13 kJ/mol (17%) off on average, which is over a hundredfold in rate. It orders 49 of 53 clearly different pairs of molecules' rates rightly, but its differences are about as far off as the measured ones are large. Against 19 etch rates of Si, Ge and their compounds, each taken as one site's barrier, it's 27 kJ/mol (30%) off, and orders only 16 of 21 clear pairs rightly, so it doesn't predict selectivities. Its 22 activation energies are 30 kJ/mol (51%) too low on average. No molecule tested an oxidation, fluoride's attack on Si, or any bond of Si or Ge but Si–O, and nothing tested HfO₂, ZrO₂, a low-k film or any III–V compound but AlN. For Si–N bonds, ωB97M-V's barriers are 38 kJ/mol (40%) too low on average against six etch rates of silicon nitride, and they wrongly make it faster than silica in dilute HF. In our own tests, three new searches in place of the one, with an earlier and less thorough way of following them up, moved 102 barriers by 4 kJ/mol (6%) on average, 13 of them by over 10, and by at most 26. Converging and vibrating the structures again in a triple-zeta basis on every atom moved 21 smaller cases' barriers by 1.2 kJ/mol (1.4%) on average, and by at most 4. The forces leave out the grid's response. Adding it, on a finer grid, moved 34 structures' free energies by 0.3 kJ/mol on average (0.4% of a typical barrier), and by at most 3.", "separate_reactants": {"about": "The zero of every level is the cluster alone at 1 mol/L, and the etchant together with its waters at 1 mol/L, each in the continuum. The etchant's waters are arranged as in a further search, for forms with fewer hydrogen bonds, whose softer vibrations lower the free energy. ", "cluster": {"centre": "Si2", "centre's_charge": 1.86, "centre's_neighbours": [{"atoms": "Si2–N10", "group": "NH(Si), which leaves", "length_ang": 1.708, "bond_order": 0.78, "charge": -1.21, "hydrogen_bonds_accepted": 0}, {"atoms": "Si2–O1", "group": "OH", "length_ang": 1.645, "bond_order": 0.75, "charge": -0.91, "hydrogen_bonds_accepted": 0, "angle_from_the_leaving_atom": 106}, {"atoms": "Si2–O3", "group": "OH", "length_ang": 1.655, "bond_order": 0.71, "charge": -0.92, "hydrogen_bonds_accepted": 0, "angle_from_the_leaving_atom": 115}, {"atoms": "Si2–N4", "group": "NH(Si)", "length_ang": 1.714, "bond_order": 0.75, "charge": -1.21, "hydrogen_bonds_accepted": 0, "angle_from_the_leaving_atom": 109}], "highest_filled_eV": -9.544, "lowest_empty_eV": 0.787}, "etchant_with_its_waters": {"molecules": "HF₂⁻ + 3 H₂O", "highest_filled_eV": -11.33, "imaginary_modes_counted_as_real_per_cm": ["52i"]}}, "mechanism": "associative: the centre takes a new group, and the bond breaks afterwards", "lowest_path_found": [{"point": "the reactants' complex", "molecules": "Si₄H₁₂N₄O₂ + HF₂⁻ + 3 H₂O", "free_energy_at_25_C_kJ_per_mol": {"ωB97M-V": 27.0, "PBE0-D3(BJ)": 18.3, "r²SCAN-D4": 14.2, "LC-ωPBE-D3(BJ)": 28.8, "ωB97M-V in C-PCM": 20.8}, "energy_without_thermal_terms_by_ωB97M-V_kJ_per_mol": -53.9, "centre": "Si2", "centre's_charge": 1.84, "centre's_neighbours": [{"atoms": "Si2–N10", "group": "NH(Si), which leaves", "length_ang": 1.723, "bond_order": 0.73, "charge": -1.2, "hydrogen_bonds_accepted": 0}, {"atoms": "Si2–O1", "group": "OH", "length_ang": 1.646, "bond_order": 0.73, "charge": -0.91, "hydrogen_bonds_accepted": 1, "angle_from_the_leaving_atom": 108}, {"atoms": "Si2–O3", "group": "OH", "length_ang": 1.64, "bond_order": 0.78, "charge": -0.94, "hydrogen_bonds_accepted": 0, "angle_from_the_leaving_atom": 111}, {"atoms": "Si2–N4", "group": "NH(Si)", "length_ang": 1.712, "bond_order": 0.78, "charge": -1.2, "hydrogen_bonds_accepted": 0, "angle_from_the_leaving_atom": 109}]}, {"point": "saddle 1", "what": "Between the two ends of its descents, Si2–F11 forms.", "unstable_mode_per_cm": "53i", "that_mode_mostly_changes": ["Si2–F11"], "free_energy_at_25_C_kJ_per_mol": {"ωB97M-V": 48.6, "PBE0-D3(BJ)": 55.7, "r²SCAN-D4": 41.1, "LC-ωPBE-D3(BJ)": 57.9, "ωB97M-V in C-PCM": 46.8}, "energy_without_thermal_terms_by_ωB97M-V_kJ_per_mol": -41.2, "centre": "Si2", "centre's_charge": 1.82, "centre's_neighbours": [{"atoms": "Si2–N10", "group": "NH(Si), which leaves", "length_ang": 1.716, "bond_order": 0.77, "charge": -1.19, "hydrogen_bonds_accepted": 0}, {"atoms": "Si2–O1", "group": "OH", "length_ang": 1.686, "bond_order": 0.67, "charge": -0.89, "hydrogen_bonds_accepted": 1, "angle_from_the_leaving_atom": 99}, {"atoms": "Si2–O3", "group": "OH", "length_ang": 1.655, "bond_order": 0.74, "charge": -0.92, "hydrogen_bonds_accepted": 0, "angle_from_the_leaving_atom": 117}, {"atoms": "Si2–N4", "group": "NH(Si)", "length_ang": 1.741, "bond_order": 0.72, "charge": -1.18, "hydrogen_bonds_accepted": 1, "angle_from_the_leaving_atom": 117}, {"atoms": "Si2–F11", "group": "F", "length_ang": 2.303, "bond_order": 0.14, "charge": -0.62, "hydrogen_bonds_accepted": 1, "angle_from_the_leaving_atom": 77}]}, {"point": "intermediate 1", "what": "an adduct", "molecules": "Si₄H₁₂N₄O₂F⁻ + HF + 3 H₂O", "free_energy_at_25_C_kJ_per_mol": {"ωB97M-V": 36.6, "PBE0-D3(BJ)": 42.2, "r²SCAN-D4": 27.2, "LC-ωPBE-D3(BJ)": 45.3, "ωB97M-V in C-PCM": 36.2}, "energy_without_thermal_terms_by_ωB97M-V_kJ_per_mol": -53.1, "centre": "Si2", "centre's_charge": 1.8, "centre's_neighbours": [{"atoms": "Si2–N10", "group": "NH(Si), which leaves", "length_ang": 1.735, "bond_order": 0.74, "charge": -1.18, "hydrogen_bonds_accepted": 0}, {"atoms": "Si2–O1", "group": "OH", "length_ang": 1.689, "bond_order": 0.7, "charge": -0.92, "hydrogen_bonds_accepted": 0, "angle_from_the_leaving_atom": 121}, {"atoms": "Si2–O3", "group": "OH", "length_ang": 1.772, "bond_order": 0.54, "charge": -0.86, "hydrogen_bonds_accepted": 2, "angle_from_the_leaving_atom": 92}, {"atoms": "Si2–N4", "group": "NH(Si)", "length_ang": 1.759, "bond_order": 0.69, "charge": -1.18, "hydrogen_bonds_accepted": 1, "angle_from_the_leaving_atom": 121}, {"atoms": "Si2–F11", "group": "F", "length_ang": 1.815, "bond_order": 0.38, "charge": -0.62, "hydrogen_bonds_accepted": 0, "angle_from_the_leaving_atom": 87}], "imaginary_modes_counted_as_real_per_cm": ["34i"]}, {"point": "saddle 2", "what": "Between the two ends of its descents, H33 moves from O15 to N4 and H34 moves from F11 to O15.", "unstable_mode_per_cm": "963i", "that_mode_mostly_changes": ["N4–H33", "O15–H33"], "free_energy_at_25_C_kJ_per_mol": {"ωB97M-V": 64.0, "PBE0-D3(BJ)": 61.5, "r²SCAN-D4": 45.8, "LC-ωPBE-D3(BJ)": 68.9, "ωB97M-V in C-PCM": 51.7}, "energy_without_thermal_terms_by_ωB97M-V_kJ_per_mol": -24.3, "centre": "Si2", "centre's_charge": 1.83, "centre's_neighbours": [{"atoms": "Si2–N10", "group": "NH(Si), which leaves", "length_ang": 1.73, "bond_order": 0.77, "charge": -1.18, "hydrogen_bonds_accepted": 0}, {"atoms": "Si2–O1", "group": "OH", "length_ang": 1.694, "bond_order": 0.68, "charge": -0.89, "hydrogen_bonds_accepted": 1, "angle_from_the_leaving_atom": 122}, {"atoms": "Si2–O3", "group": "OH", "length_ang": 1.777, "bond_order": 0.51, "charge": -0.9, "hydrogen_bonds_accepted": 0, "angle_from_the_leaving_atom": 88}, {"atoms": "Si2–N4", "group": "NH(Si)", "length_ang": 1.815, "bond_order": 0.59, "charge": -1.09, "hydrogen_bonds_accepted": 1, "angle_from_the_leaving_atom": 125}, {"atoms": "Si2–F12", "group": "F", "length_ang": 1.736, "bond_order": 0.47, "charge": -0.67, "hydrogen_bonds_accepted": 0, "angle_from_the_leaving_atom": 91}], "other_changing_bonds": [{"atoms": "N4–H33", "length_ang": 1.355, "bond_order": 0.37}, {"atoms": "F11–H34", "length_ang": 1.363, "bond_order": 0.24}, {"atoms": "O15–H33", "length_ang": 1.182, "bond_order": 0.46}, {"atoms": "O15–H34", "length_ang": 1.06, "bond_order": 0.6}]}, {"point": "intermediate 2", "what": "an adduct", "molecules": "Si₄H₁₃N₄O₂F + F⁻ + 3 H₂O", "free_energy_at_25_C_kJ_per_mol": {"ωB97M-V": 21.3, "PBE0-D3(BJ)": 26.7, "r²SCAN-D4": 16.1, "LC-ωPBE-D3(BJ)": 25.9, "ωB97M-V in C-PCM": 27.9}, "energy_without_thermal_terms_by_ωB97M-V_kJ_per_mol": -73.8, "note": "It's the same molecule as intermediate 3, but for its conformer and any protons away from the centre, with a like group named as the one that leaves. So no saddle need be crossed between them.", "centre": "Si2", "centre's_charge": 1.85, "centre's_neighbours": [{"atoms": "Si2–N10", "group": "NH(Si), which leaves", "length_ang": 1.717, "bond_order": 0.79, "charge": -1.18, "hydrogen_bonds_accepted": 0}, {"atoms": "Si2–O1", "group": "OH", "length_ang": 1.673, "bond_order": 0.73, "charge": -0.91, "hydrogen_bonds_accepted": 0, "angle_from_the_leaving_atom": 128}, {"atoms": "Si2–O3", "group": "OH", "length_ang": 1.766, "bond_order": 0.51, "charge": -0.88, "hydrogen_bonds_accepted": 0, "angle_from_the_leaving_atom": 89}, {"atoms": "Si2–N4", "group": "NH₂(Si)", "length_ang": 1.864, "bond_order": 0.52, "charge": -0.98, "hydrogen_bonds_accepted": 0, "angle_from_the_leaving_atom": 118}, {"atoms": "Si2–F11", "group": "F", "length_ang": 1.739, "bond_order": 0.47, "charge": -0.63, "hydrogen_bonds_accepted": 1, "angle_from_the_leaving_atom": 92}]}, {"point": "intermediate 3", "what": "an adduct", "molecules": "Si₄H₁₃N₄O₂F + F⁻ + 3 H₂O", "energy_without_thermal_terms_by_ωB97M-V_kJ_per_mol": -73.8, "note": "It's the same molecule as intermediate 2, but for its conformer and any protons away from the centre, with a like group named as the one that leaves. So no saddle need be crossed between them.", "centre": "Si2", "centre's_charge": 1.84, "centre's_neighbours": [{"atoms": "Si2–N10", "group": "NH₂(Si), which leaves", "length_ang": 2.01, "bond_order": 0.4, "charge": -0.94, "hydrogen_bonds_accepted": 0}, {"atoms": "Si2–O1", "group": "OH", "length_ang": 1.679, "bond_order": 0.7, "charge": -0.92, "hydrogen_bonds_accepted": 0, "angle_from_the_leaving_atom": 85}, {"atoms": "Si2–O3", "group": "OH", "length_ang": 1.649, "bond_order": 0.74, "charge": -0.93, "hydrogen_bonds_accepted": 0, "angle_from_the_leaving_atom": 85}, {"atoms": "Si2–N4", "group": "NH(Si)", "length_ang": 1.75, "bond_order": 0.72, "charge": -1.18, "hydrogen_bonds_accepted": 1, "angle_from_the_leaving_atom": 93}, {"atoms": "Si2–F12", "group": "F", "length_ang": 1.735, "bond_order": 0.48, "charge": -0.63, "hydrogen_bonds_accepted": 1, "angle_from_the_leaving_atom": 176}]}, {"point": "saddle 3", "what": "Between the two ends of its descents, Si2–N10 breaks.", "unstable_mode_per_cm": "154i", "that_mode_mostly_changes": ["Si2–N10"], "free_energy_at_25_C_kJ_per_mol": {"ωB97M-V": 22.6, "PBE0-D3(BJ)": 30.0, "r²SCAN-D4": 17.5, "LC-ωPBE-D3(BJ)": 32.7, "ωB97M-V in C-PCM": 26.5}, "energy_without_thermal_terms_by_ωB97M-V_kJ_per_mol": -57.5, "note": "By ωB97M-V, with the thermal terms, it lies under a neighbouring minimum, and so is no barrier from that side.", "centre": "Si2", "centre's_charge": 1.89, "centre's_neighbours": [{"atoms": "Si2–N10", "group": "NH₂(Si), which leaves", "length_ang": 2.485, "bond_order": 0.19, "charge": -0.99, "hydrogen_bonds_accepted": 0}, {"atoms": "Si2–O1", "group": "OH", "length_ang": 1.667, "bond_order": 0.69, "charge": -0.88, "hydrogen_bonds_accepted": 1, "angle_from_the_leaving_atom": 77}, {"atoms": "Si2–O3", "group": "OH", "length_ang": 1.631, "bond_order": 0.79, "charge": -0.94, "hydrogen_bonds_accepted": 0, "angle_from_the_leaving_atom": 84}, {"atoms": "Si2–N4", "group": "NH(Si)", "length_ang": 1.718, "bond_order": 0.77, "charge": -1.19, "hydrogen_bonds_accepted": 0, "angle_from_the_leaving_atom": 87}, {"atoms": "Si2–F11", "group": "F", "length_ang": 1.665, "bond_order": 0.55, "charge": -0.63, "hydrogen_bonds_accepted": 0, "angle_from_the_leaving_atom": 174}], "other_imaginary_modes_counted_as_real_per_cm": ["27i"]}, {"point": "the products' complex", "molecules": "Si₄H₁₃N₄O₂F + F⁻ + 3 H₂O", "free_energy_at_25_C_kJ_per_mol": {"ωB97M-V": -17.7, "PBE0-D3(BJ)": -18.3, "r²SCAN-D4": -30.2, "LC-ωPBE-D3(BJ)": -5.4, "ωB97M-V in C-PCM": -20.1}, "energy_without_thermal_terms_by_ωB97M-V_kJ_per_mol": -101.3, "centre": "Si2", "centre's_charge": 1.94, "centre's_neighbours": [{"atoms": "Si2–N10", "group": "NH₂(Si), which leaves", "length_ang": 5.181, "bond_order": 0, "charge": -1.02, "hydrogen_bonds_accepted": 1}, {"atoms": "Si2–O1", "group": "OH", "length_ang": 1.633, "bond_order": 0.76, "charge": -0.92, "hydrogen_bonds_accepted": 1}, {"atoms": "Si2–O3", "group": "OH", "length_ang": 1.617, "bond_order": 0.8, "charge": -0.95, "hydrogen_bonds_accepted": 0}, {"atoms": "Si2–N4", "group": "NH(Si)", "length_ang": 1.699, "bond_order": 0.79, "charge": -1.22, "hydrogen_bonds_accepted": 0}, {"atoms": "Si2–F11", "group": "F", "length_ang": 1.625, "bond_order": 0.6, "charge": -0.6, "hydrogen_bonds_accepted": 0}]}], "barrier": {"at_25_C_kJ_per_mol": {"ωB97M-V": 64.0, "PBE0-D3(BJ)": 61.5, "r²SCAN-D4": 45.8, "LC-ωPBE-D3(BJ)": 68.9, "ωB97M-V in C-PCM": 51.7}, "range_over_the_methods_kJ_per_mol": 23.1, "that_range_as_percent_of_ωB97M-V's_barrier": 36, "by_ωB97M-V_it_runs": "from the separate reactants to saddle 2", "its_parts_by_ωB97M-V_kJ_per_mol": {"energy_in_a_vacuum": -97.7, "the_continuum": 73.5, "zero_point_energy": 15.8, "thermal_enthalpy": -11.8, "minus_T_times_entropy": 84.3}, "the_same_rise_by_the_structures'_B3LYP-D4_kJ_per_mol": 69.6}, "rates": [{"celsius": 25, "barrier_by_ωB97M-V_kJ_per_mol": 64.0, "log10_of_the_rate_per_second_with_1_mol_per_L_of_etchant": {"ωB97M-V": 1.6, "PBE0-D3(BJ)": 2.0, "r²SCAN-D4": 4.8, "LC-ωPBE-D3(BJ)": 0.7, "ωB97M-V in C-PCM": 3.7}, "log10_of_the_dilute_rate_constant_from_the_separate_reactants_by_ωB97M-V_L_per_mol_s": 1.6}, {"celsius": 80, "barrier_by_ωB97M-V_kJ_per_mol": 78.7, "log10_of_the_rate_per_second_with_1_mol_per_L_of_etchant": {"ωB97M-V": 1.2, "PBE0-D3(BJ)": 1.6, "r²SCAN-D4": 3.9, "LC-ωPBE-D3(BJ)": 0.5, "ωB97M-V in C-PCM": 3.1}}], "another_path": {"mechanism": "associative: the centre takes a new group, and the bond breaks afterwards", "points": ["the reactants' complex", {"point": "saddle 4", "what": "Between the two ends of its descents, Si2–F11 forms.", "unstable_mode_per_cm": "160i", "that_mode_mostly_changes": ["Si2–F11"], "free_energy_at_25_C_kJ_per_mol": {"ωB97M-V": 70.3, "PBE0-D3(BJ)": 72.2, "r²SCAN-D4": 60.8, "LC-ωPBE-D3(BJ)": 74.5, "ωB97M-V in C-PCM": 72.3}, "energy_without_thermal_terms_by_ωB97M-V_kJ_per_mol": -18.3, "centre": "Si2", "centre's_charge": 1.84, "centre's_neighbours": [{"atoms": "Si2–N10", "group": "NH₂(Si), which leaves", "length_ang": 1.831, "bond_order": 0.55, "charge": -0.98, "hydrogen_bonds_accepted": 0}, {"atoms": "Si2–O1", "group": "OH", "length_ang": 1.648, "bond_order": 0.77, "charge": -0.9, "hydrogen_bonds_accepted": 0, "angle_from_the_leaving_atom": 110}, {"atoms": "Si2–O3", "group": "OH", "length_ang": 1.648, "bond_order": 0.73, "charge": -0.94, "hydrogen_bonds_accepted": 0, "angle_from_the_leaving_atom": 102}, {"atoms": "Si2–N4", "group": "NH(Si)", "length_ang": 1.703, "bond_order": 0.79, "charge": -1.19, "hydrogen_bonds_accepted": 0, "angle_from_the_leaving_atom": 114}, {"atoms": "Si2–F11", "group": "F", "length_ang": 2.339, "bond_order": 0.17, "charge": -0.73, "hydrogen_bonds_accepted": 1, "angle_from_the_leaving_atom": 78}]}, "intermediate 3", "saddle 3", "the products' complex"], "barrier_at_25_C_kJ_per_mol": {"ωB97M-V": 70.3, "PBE0-D3(BJ)": 72.2, "r²SCAN-D4": 60.8, "LC-ωPBE-D3(BJ)": 74.5, "ωB97M-V in C-PCM": 72.3}}, "net_reaction": {"about": "That bond's reaction with the neutral reagent, between separate molecules in the continuum with no explicit water, each at 1 mol/L but for water, which is pure. Against eight measured equilibria, ωB97M-V's net reactions are 28 kJ/mol (109%) too favourable for the four in which HF replaces a borate's OH, and 6 (47%) off on average for the rest. Against the NBS tables (Wagman et al., J. Phys. Chem. Ref. Data 11, Suppl. 2, 1982), ωB97M-V in SMD hydrates a lone HF 14 kJ/mol (43%) too weakly, and a water 4 kJ/mol (16%) too strongly, which by itself makes the side with HF too high.", "smiles": "F + O[Si]1(O)N[SiH2]N[SiH2]N[SiH2]N1 >> N[SiH2]N[SiH2]N[SiH2]N[Si](O)(O)F", "free_energy_at_25_C_kJ_per_mol": {"ωB97M-V": -56.0, "PBE0-D3(BJ)": -58.2, "r²SCAN-D4": -67.1, "LC-ωPBE-D3(BJ)": -52.2, "CCSD(T)": -54.3, "ωB97M-V in C-PCM": -56.4}, "energy_without_thermal_terms_by_ωB97M-V_kJ_per_mol": -98.7}, "other_saddles_or_held_points": {"about": "These are the structures' own B3LYP-D4 energies, with no thermal terms, above the reactants' complex. None is on the paths above.", "list": [{"between": ["intermediate 3", "intermediate 1"], "is_a_saddle": true, "energy_kJ_per_mol": 50.0, "changing_bonds_ang": ["N–H 1.38", "F–H 1.38", "O–H 1.06", "O–H 1.16"]}]}, "starts_in_the_search": 9916, "series": ["Si(OH)₂ in a ring of NH and SiH₂, in which what changes is the ring's size", "Si(OH)₂–NH in the ring Si(OH)₂NH(SiH₂NH)₃ with each etchant"], "structures_ang": {"the separate cluster": ["O -1.517 -2.565 1.711", "Si -0.863 -1.214 1.038", "O -0.371 -0.278 2.311", "N 0.522 -1.496 0.069", "Si 2.095 -0.783 0.196", "N 1.982 0.932 0.028", "Si 1.036 1.786 -1.146", "N -0.671 1.813 -0.865", "Si -1.829 0.583 -1.235", "N -2.094 -0.518 0.079", "H -0.992 -3.049 2.367", "H -0.110 0.636 2.122", "H 0.406 -2.160 -0.698", "H 2.757 -1.037 1.498", "H 2.887 -1.416 -0.888", "H 2.476 1.496 0.721", "H 1.216 1.107 -2.451", "H 1.536 3.179 -1.173", "H -0.978 2.491 -0.162", "H -3.153 1.175 -1.542", "H -1.289 -0.119 -2.422", "H -3.048 -0.562 0.442"], "the reactants' complex": ["O 0.430 1.595 0.374", "Si 1.532 0.687 -0.446", "O 3.054 0.975 0.093", "N 1.477 1.111 -2.104", "Si 0.677 0.254 -3.375", "N -0.970 -0.135 -3.023", "Si -1.586 -1.592 -2.341", "N -1.647 -1.565 -0.598", "Si -0.260 -1.755 0.439", "N 1.105 -0.973 -0.267", "F 1.862 -0.341 3.798", "F 3.669 0.020 2.448", "O -2.495 1.072 2.816", "O 0.222 1.640 3.015", "O -2.293 1.252 0.065", "H 0.429 1.608 1.376", "H 3.294 0.636 0.996", "H 1.891 2.006 -2.367", "H 0.767 1.130 -4.568", "H 1.326 -1.050 -3.654", "H -1.593 0.673 -2.942", "H -0.697 -2.675 -2.825", "H -2.981 -1.823 -2.785", "H -2.525 -1.916 -0.204", "H 0.120 -3.182 0.602", "H -0.622 -1.202 1.763", "H 1.823 -1.625 -0.590", "H 2.748 -0.172 3.139", "H -2.701 0.150 3.032", "H -2.500 1.107 1.826", "H 0.744 0.881 3.361", "H -0.727 1.375 3.066", "H -1.346 1.523 0.087", "H -2.230 0.310 -0.206"], "saddle 1": ["O 1.471 -1.631 2.098", "Si 1.211 -0.895 0.604", "O 2.594 -1.337 -0.191", "N -0.241 -1.667 0.032", "Si -0.809 -1.644 -1.619", "N -1.754 -0.272 -2.079", "Si -1.336 1.404 -2.089", "N -0.940 2.100 -0.534", "Si 0.651 2.126 0.193", "N 1.084 0.738 1.116", "F 0.729 0.230 -1.346", "F -1.922 0.592 3.491", "O -2.169 0.138 1.155", "O 0.419 -0.590 4.448", "O 2.825 -0.183 -2.811", "H 1.680 -2.576 2.098", "H 2.732 -1.021 -1.106", "H -0.481 -2.520 0.541", "H 0.258 -1.964 -2.595", "H -1.775 -2.781 -1.677", "H -2.751 -0.460 -2.185", "H -0.332 1.743 -3.123", "H -2.600 2.095 -2.480", "H -1.511 2.913 -0.294", "H 1.694 2.543 -0.775", "H 0.562 3.222 1.203", "H 1.156 0.883 2.122", "H -2.013 0.397 2.473", "H -1.838 0.908 0.620", "H -1.559 -0.591 0.863", "H -0.403 -0.163 4.139", "H 0.803 -0.987 3.635", "H 2.613 -0.827 -3.503", "H 1.951 0.076 -2.428"], "intermediate 1": ["O 2.403 -1.620 -1.041", "Si 0.992 -0.825 -0.559", "O 0.053 -2.323 -0.669", "N 0.073 0.024 -1.795", "Si 0.552 1.554 -2.455", "N 0.302 2.899 -1.395", "Si 0.905 3.269 0.184", "N 0.380 2.281 1.502", "Si 0.981 0.756 2.069", "N 0.603 -0.627 1.119", "F 1.950 0.709 -0.404", "F -2.468 -2.823 2.286", "O -2.488 -1.967 0.056", "O -0.019 -4.089 1.476", "O -2.309 0.734 -0.294", "H 3.160 -1.023 -1.116", "H 0.168 -2.806 -1.500", "H -0.533 -0.547 -2.383", "H 1.950 1.541 -2.953", "H -0.335 1.797 -3.626", "H -0.494 3.479 -1.666", "H 2.385 3.288 0.177", "H 0.396 4.638 0.465", "H -0.508 2.566 1.917", "H 2.444 0.896 2.280", "H 0.342 0.529 3.395", "H -0.015 -1.315 1.542", "H -2.499 -2.417 1.322", "H -2.559 -0.978 0.023", "H -1.561 -2.147 -0.280", "H 0.082 -3.496 0.695", "H -0.832 -3.759 1.901", "H -2.045 1.214 0.505", "H -1.458 0.586 -0.779"], "saddle 2": ["O -1.905 -0.929 0.326", "Si -1.084 0.544 0.162", "O 0.435 -0.051 0.868", "N -0.227 0.721 -1.429", "Si 1.543 0.717 -1.428", "N 2.375 1.721 -0.314", "Si 2.716 1.468 1.367", "N 1.580 2.080 2.510", "Si -0.091 1.703 2.775", "N -1.121 1.756 1.396", "F 0.257 -3.237 -1.921", "F -2.505 1.209 -0.578", "O 0.074 -2.853 0.603", "O -3.390 -1.636 -1.806", "O -0.896 -1.299 -2.809", "H -1.328 -1.692 0.545", "H 0.546 -1.015 0.941", "H -0.624 1.470 -2.004", "H 1.903 1.230 -2.779", "H 1.981 -0.691 -1.337", "H 2.736 2.593 -0.703", "H 3.029 0.039 1.588", "H 3.955 2.254 1.636", "H 1.886 2.937 2.972", "H -0.230 0.425 3.518", "H -0.573 2.778 3.693", "H -1.841 2.473 1.358", "H -1.854 -1.461 -2.599", "H 0.171 -3.079 -0.372", "H 0.030 -3.693 1.082", "H -3.634 -2.570 -1.723", "H -2.949 -1.401 -0.945", "H -0.584 -0.363 -2.159", "H -0.381 -2.148 -2.435"], "intermediate 2": ["O 2.683 -2.184 -0.407", "Si 1.259 -1.462 0.093", "O 2.013 0.134 0.046", "N 0.158 -0.906 -1.304", "Si 0.605 0.693 -2.045", "N 0.271 2.013 -1.019", "Si 1.045 2.582 0.427", "N 0.611 1.765 1.897", "Si 1.214 0.270 2.555", "N 0.728 -1.146 1.695", "F 0.433 -2.992 0.049", "F -2.420 -0.677 -0.568", "O -2.335 -3.097 0.499", "O -3.430 0.606 -2.618", "O -2.259 1.045 1.425", "H 2.629 -3.145 -0.512", "H 2.965 0.162 -0.116", "H 0.122 -1.640 -2.025", "H 1.972 0.568 -2.578", "H -0.335 0.806 -3.188", "H -0.552 2.553 -1.292", "H 2.507 2.698 0.233", "H 0.507 3.958 0.610", "H 0.221 2.393 2.602", "H 2.686 0.318 2.737", "H 0.604 0.171 3.909", "H 0.105 -1.805 2.157", "H -0.845 -0.842 -0.972", "H -2.461 -2.195 0.113", "H -1.372 -3.227 0.416", "H -2.667 0.834 -3.169", "H -3.041 0.115 -1.846", "H -2.316 0.399 0.677", "H -1.304 1.236 1.515"], "intermediate 3": ["O 2.873 0.782 -1.567", "Si 1.625 0.252 -0.576", "O 1.308 -1.365 -0.498", "N 0.575 1.442 0.162", "Si -0.499 2.648 -0.453", "N -2.006 1.947 -0.926", "Si -2.779 0.496 -0.389", "N -1.812 -0.863 -0.839", "Si -0.905 -0.909 -2.280", "N 0.538 0.189 -2.266", "F 1.464 -2.945 1.527", "F 2.661 0.256 0.815", "O 1.985 -1.027 3.182", "O -1.142 -2.520 1.648", "O -0.540 0.038 2.723", "H 3.696 0.956 -1.087", "H 1.211 -0.168 -2.956", "H 1.013 1.782 1.020", "H -0.635 3.649 0.637", "H 0.029 3.346 -1.658", "H -2.564 2.521 -1.562", "H -4.110 0.497 -1.045", "H -2.960 0.421 1.080", "H -1.534 -1.499 -0.080", "H -1.744 -0.384 -3.382", "H -0.404 -2.254 -2.609", "H 0.305 1.121 -2.626", "H 1.465 -1.910 0.324", "H 2.384 -0.426 2.526", "H 1.800 -1.838 2.626", "H -0.183 -2.770 1.588", "H -1.103 -1.639 2.077", "H -0.359 0.476 1.870", "H 0.346 -0.306 2.994"], "saddle 3": ["O 0.604 2.315 -0.815", "Si 1.446 0.914 -1.140", "O 2.556 0.484 -0.025", "N 0.770 -0.312 -2.136", "Si 0.014 -1.841 -1.898", "N -1.703 -1.662 -1.811", "Si -2.646 -0.282 -2.252", "N -2.297 1.044 -1.204", "Si -1.790 0.859 0.431", "N -0.173 0.190 0.601", "F 2.467 1.551 -2.290", "F 2.018 0.849 2.445", "O 1.134 3.288 1.858", "O 1.296 -1.290 3.687", "O -0.317 -2.946 2.194", "H 0.828 3.054 -1.402", "H 2.363 0.593 0.953", "H 1.071 -0.185 -3.105", "H 0.493 -2.502 -0.657", "H 0.411 -2.695 -3.048", "H -2.235 -2.505 -1.586", "H -2.393 0.198 -3.634", "H -4.057 -0.731 -2.149", "H -1.953 1.887 -1.667", "H -2.755 -0.068 1.075", "H -1.799 2.168 1.115", "H -0.161 -0.825 0.721", "H 0.336 0.560 1.412", "H 0.879 3.086 0.936", "H 1.483 2.421 2.179", "H 2.107 -1.735 3.976", "H 1.603 -0.461 3.217", "H 0.296 -2.348 2.688", "H 0.104 -3.073 1.331"], "the products' complex": ["O 0.596 2.290 -0.144", "Si 2.011 1.788 0.498", "O 1.811 0.647 1.626", "N 3.121 1.276 -0.682", "Si 3.182 -0.297 -1.418", "N 1.590 -0.897 -1.647", "Si 0.718 -2.153 -0.844", "N -0.649 -1.617 0.058", "Si -2.284 -1.466 -0.448", "N -2.622 0.112 -1.106", "F 2.680 3.095 1.194", "F -0.461 -0.013 2.503", "O -2.047 -1.776 3.637", "O -0.453 1.245 -2.569", "O -1.627 1.929 1.273", "H -0.245 2.234 0.396", "H 0.905 0.395 1.993", "H 3.782 1.972 -1.032", "H 3.933 -0.117 -2.686", "H 3.891 -1.296 -0.581", "H 0.984 -0.274 -2.197", "H 0.174 -3.114 -1.837", "H 1.695 -2.832 0.040", "H -0.451 -1.128 0.943", "H -2.561 -2.435 -1.534", "H -3.152 -1.765 0.724", "H -3.486 0.192 -1.645", "H -2.592 0.876 -0.424", "H -2.646 -2.048 2.926", "H -1.445 -1.114 3.210", "H -1.226 0.791 -2.145", "H -0.015 1.681 -1.809", "H -1.266 1.180 1.830", "H -1.847 2.637 1.897"], "saddle 4": ["O 1.824 -1.721 -0.639", "Si 1.082 -0.340 -0.132", "O 1.070 -0.518 1.506", "N 1.755 1.216 -0.287", "Si 2.386 2.261 0.938", "N 1.134 2.838 1.982", "Si -0.482 3.206 1.512", "N -1.502 1.846 1.137", "Si -1.718 1.082 -0.368", "N -0.705 -0.422 -0.525", "F 1.091 -0.111 -2.460", "F -1.859 -2.437 0.707", "O -0.048 -2.797 2.475", "O -1.503 -3.675 -1.633", "O -0.606 -1.717 -3.482", "H 1.897 -1.726 -1.609", "H 0.734 -1.369 1.886", "H 1.891 1.512 -1.252", "H 3.404 1.624 1.806", "H 3.024 3.368 0.180", "H 1.309 2.754 2.984", "H -1.117 3.948 2.623", "H -0.427 4.000 0.263", "H -1.919 1.372 1.942", "H -1.289 1.975 -1.457", "H -3.094 0.580 -0.552", "H -1.161 -1.199 0.053", "H -0.805 -0.751 -1.496", "H -0.790 -2.750 1.800", "H 0.454 -3.595 2.253", "H -1.647 -3.232 -0.760", "H -1.208 -2.962 -2.238", "H -1.270 -1.200 -3.962", "H 0.094 -1.059 -3.193"]}, "run_times": ["search by a learned potential (OrbMol-v2) plus a model of solvation (34 atoms): 1,034 s on 32 vCPUs (Intel Xeon).", "convergence of saddles, with the descents to their ends, by B3LYP-D4 in C-PCM water, in PySCF, 5 runs (34 atoms): 479 to 1,243 s each on 16 vCPUs (AMD EPYC).", "relaxation of the lowest candidates by B3LYP-D4 in C-PCM water, in PySCF, 5 runs (34 atoms): 587 to 837 s each on 16 vCPUs (AMD EPYC, Intel Xeon).", "vibrations by B3LYP-D4 in C-PCM water, in PySCF, 9 runs (34 atoms): 913 to 2,889 s each on 32 vCPUs (AMD EPYC).", "def2-TZVPD single points in PySCF, in four functionals in SMD water, and in ωB97M-V also in C-PCM and a vacuum, 10 runs (34 atoms): 932 to 1,208 s each on 8 vCPUs (AMD EPYC, Intel Xeon).", "search by a learned potential (OrbMol-v2) plus a model of solvation, 3 runs (12 to 24 atoms): 130 to 364 s each on 16 vCPUs (AMD EPYC).", "relaxation of the lowest candidates by B3LYP-D4 in C-PCM water, in PySCF, 2 runs (22 to 24 atoms): 275 to 301 s each on 8 vCPUs (AMD EPYC, Intel Xeon).", "vibrations by B3LYP-D4 in C-PCM water, in PySCF, 2 runs (22 to 24 atoms): 524 to 544 s each on 16 vCPUs (AMD EPYC, Intel Xeon).", "relaxation of the lowest candidates by B3LYP-D4 in C-PCM water, in PySCF, 2 runs (2 to 12 atoms): 12 to 105 s each on 4 vCPUs (AMD EPYC).", "vibrations by B3LYP-D4 in C-PCM water, in PySCF, 2 runs (2 to 12 atoms): 7 to 189 s each on 4 vCPUs (AMD EPYC).", "search by a learned potential (OrbMol-v2) plus a model of solvation (2 atoms): 11 s on 4 vCPUs (AMD EPYC).", "def2-TZVPD single points in PySCF, in four functionals in SMD water, and in ωB97M-V also in C-PCM and a vacuum, 4 runs (2 to 24 atoms): 11 to 861 s each on 4 vCPUs (AMD EPYC, Intel Xeon)."]}